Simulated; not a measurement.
{"property": "capture of carriers at a defect's level", "host": "wurtzite GaN", "formula": "GaN", "space_group": "P6_3mc", "defect": "Al on a site of Ga next to Ca on a site of Ga", "symbol": "Al_Ga–Ca_Ga", "level": "(+1/0)", "series": ["Capture at the levels of Al_Ga–Ca_Ga in wurtzite GaN", "Capture at the (+1/0) level of Al_Ga in wurtzite GaN, alone and with a neighbouring defect", "Capture at the (+1/0) level of Ca_Ga in wurtzite GaN, alone and with a neighbouring defect"], "method": "Every value is calculated by DFT, and not measured, in our plane-wave PAW DFT code. Each is under its method's name: the screened hybrid HSE06; DD-r²SCAN, which is r²SCAN with a share of 1/ε∞ = 0.184 of unscreened exact exchange; the middle-range hybrid HISS; or plain r²SCAN, whose gap is too narrow. The cell has 156 sites, on r²SCAN's lattice, with one mean-value k-point and smooth cutoffs centred on 480 eV (HSE06 and HISS) and 510 eV (DD-r²SCAN and r²SCAN). Each charge's start came from a search of many sites, shapes and spins in r²SCAN and HSE06, on an earlier build. HSE06 relaxed those starts. To find two states that a downhill path joins, one charge's structure is then given the other charge and relaxed. Each method relaxed both states at those spins, and followed each along the line through the minima, with closed shells kept unpolarised. Lower electronic states were searched for at both minima's structures, and not at the other points. The points take a looser SCF tolerance than the default, which moved a test's energy by under 0.2 meV. Where the carrier leaves its orbital on the defect, the difference of the two curves is extended as a straight line. Levels have Kumagai and Oba's correction (Phys. Rev. B 89, 195205), and count from that method's own band edges. The ions beyond the cell are added, as a second vibration that a point charge displaces, to the relaxation energies, Huang–Rhys factors, light, barriers and cross-sections. Cross-sections follow Alkauskas, Yan and Van de Walle (Phys. Rev. B 90, 075202), on each method's anharmonic curves. All take HSE06's electron–phonon coupling with the bands within 26 meV of the edge, uncorrected for the cell's charge, and a point charge's Sommerfeld factor at HSE06's harmonic mean mass. That analysis is by our own code. There is no spin–orbit coupling, dispersion term, vibrational entropy or narrowing of the gap by vibrations.", "lab_check": {"result": "This kind missed most of the marks that were set before it was compared with measurements. Only its levels passed. The figures are HSE06's, mostly for Si, Ge and GaN, and no gate oxide or silicon nitride was checked.", "levels": "Passed in HSE06 and DD-r²SCAN, and missed in the other two. 55 of 57 were found, and missed by 0.13 eV on average (10% of the gap), and by up to 0.67. DD-r²SCAN's missed by 0.13, HISS's by 0.18 and r²SCAN's by 0.28. Differences within a host missed by 0.14 eV, which is 90% of their mean size, though those over 0.2 eV had the right sign in 93% of pairs. The only three in oxides (Ga₂O₃ and ZnO) were all about 0.4 eV too shallow (34 to 71% of their depth). HSE06's gaps of GaN and AlN are 8% too narrow, and the other hybrids' 5 to 16% too wide. Oxides' gaps may be further off.", "relaxation_energies": "Missed. 20 were too large by 0.17 eV on average (53% of the measured mean), as an offset and not a factor, and the other hybrids' were larger still. In GaN about 0.07 eV of that comes from how the measured ones are defined. Changes within a host were good to 28%, and those over 0.1 eV had the right sign in 96% of pairs. Ten phonon energies were 37% too low, largely as they leave out the ions beyond the cell.", "light": "Missed. All 16 energies were too low, by 0.45 eV on average (17%; DD-r²SCAN's missed by 12% and HISS's by 11%) and by up to 1.3 in ZnO, though changes over 0.2 eV within a host all had the right sign. Ten widths in GaN were within 11% on average, but their order was unreliable.", "cross_sections": "Missed badly. 30 of 44 got a value. The 16 that release under three times their relaxation energy were off by a median factor of 10, and by up to 10⁵. The other 14 were off by a median factor of about 6,000, and by up to 10¹⁰ or more, nearly all too low, as were all 7 at attractive centres.", "barriers": "Missed. The cross-sections' own had a value for only 11, which missed by 0.02 eV on average, or as much as their size. Of the 16 classical barriers on the curves, 8 were under 0.1 eV, and the rest were 0.12 to 2.3 eV. So a high barrier or a small cross-section here doesn't show that the real capture is slow."}, "known_error": "A random sample, of 69 levels of 25 defects, was repeated in HSE06 in a cell about twice as large, at one k-point. In gaps over 2 eV the levels moved by 0.3% of the gap on average, the relaxation energies by 1.5% of their mean and the barriers by 5% of theirs. In narrower gaps those were 1.3%, 7% and 27%, the last mostly in a few cases. Cross-sections typically moved under twofold, but at worst by over 10⁵ (in Ge). By the later, fuller set of those repeats, about one in nine distances between the minima, and one in seven Huang–Rhys factors, moved by 10% or more. Searching 26 crossings in all coordinates changed their barriers by about 20% of their mean, and lowered 5 by over 0.1 eV. In a small cell, VASP's HSE06 repeated 172 sums of the two relaxation energies to 0.3% of their mean in the wider gaps, and to 0.5% in the narrower. In one more it ended in another electronic state, and was 55% higher. A barrier that rests on an extended curve is rough. Searching 61 defects again, with three times the random moves, found a lower state at 7 of their 183 stable charges (4%).", "definitions": "Q is the mass-weighted distance along the straight line from the higher charge's minimum (x = 0) to the lower's (x = 1). A charge's relaxation energy is its energy at the other's structure above its own minimum. Its phonon energy is from the cell's curvature along Q about that minimum, and its Huang–Rhys factor counts the phonons in its relaxation. A barrier on the curves is the least classical energy at which the two states meet, with the carrier at its band's edge. Tunnelling or a crossing off the line can make a real activation energy far lower, and a repulsive centre's field adds to it. Marcus's is (released − λ)²/4λ, for the mean relaxation energy λ, where the two are within twofold. A capture is inverted if it releases more than the final charge's relaxation energy. Light's energies are vertical ones, between the level and that band's edge. They're given where they lie in the gap and both charges keep the carrier on the defect, and don't show that it glows. A width is at half height, for a Gaussian. It takes one vibration along the line for all those in the cell, and so is narrower than they would give wherever soft and stiff ones both take part. A cross-section is for direct capture by many phonons alone, into one final structure, and is the coefficient over √(3kT/m), with the density-of-states mass. It leaves out capture through excited or hydrogen-like states, other vibrations, Auger capture and light, so a real one can be far larger. The carrier is taken to be in its band, though many oxides trap holes by themselves. A host's atom between the sites, with an empty site beside it, has sometimes just swung aside by about 1 Å, with its bonds whole. A small v is a vacancy.", "notes_with_values_in_HSE06_unless_they_name_another_method": ["Some of these results are doubtful; see the notes after them."], "band_gap_eV": {"HSE06": 3.21, "DD-r²SCAN": 3.69, "HISS": 4.06, "r²SCAN": 2.36}, "level_above_valence_band_eV": {"HSE06": 0.06, "DD-r²SCAN": 0.34, "HISS": 0.41}, "distance_between_the_minima_u½Å": {"HSE06": 1.88, "DD-r²SCAN": 1.95, "HISS": 2.03}, "longest_move_of_an_atom_Å": {"HSE06": 0.15, "DD-r²SCAN": 0.15, "HISS": 0.14}, "part_of_each_relaxation_energy_from_ions_beyond_the_cell_eV": 0.14, "states": [{"charge": 1, "net_spin_μB": 2, "structure_in_HSE06": "One Al lies on a 4-fold site of Ga, with 4 N at 1.85 to 1.91 Å. One Ca lies on a 4-fold site of Ga, with 4 N at 2.19 to 2.27 Å. Those two atoms are 3.29 Å apart.", "relaxation_is_a_rough_one_from_an_extended_curve_in": "HSE06 and DD-r²SCAN", "relaxation_energy_eV": {"HSE06": 0.5, "DD-r²SCAN": 0.53, "HISS": 0.68}, "phonon_energy_meV": {"HSE06": 30, "DD-r²SCAN": 31, "HISS": 34}, "Huang_Rhys_factor": {"HSE06": 13.0, "DD-r²SCAN": 14.0, "HISS": 18.0}}, {"charge": 0, "net_spin_μB": 1, "structure_in_HSE06": "One Al lies on a 4-fold site of Ga, with 4 N at 1.84 to 1.92 Å. One Ca lies on a 4-fold site of Ga, with 4 N at 2.20 to 2.26 Å. Those two atoms are 3.24 Å apart.", "relaxation_energy_eV": {"HSE06": 0.57, "DD-r²SCAN": 0.65, "HISS": 0.76}, "phonon_energy_meV": {"HSE06": 34, "DD-r²SCAN": 35, "HISS": 36}, "Huang_Rhys_factor": {"HSE06": 14.0, "DD-r²SCAN": 16.0, "HISS": 18.0}}], "electron_capture": {"reaction": "Al_Ga–Ca_Ga(+1) + e⁻ → Al_Ga–Ca_Ga(0)", "centre": "attractive", "energy_released_eV": {"HSE06": 3.15, "DD-r²SCAN": 3.35, "HISS": 3.65}, "barrier_rests_on_an_extended_curve_in": "HSE06, DD-r²SCAN and HISS", "barrier_on_the_curves_eV": {"HSE06": "over 2.5", "DD-r²SCAN": "over 2.5", "HISS": "over 2.5"}, "Marcus's_barrier_eV": {"HSE06": "over 2.5", "DD-r²SCAN": "over 2.5", "HISS": "over 2.5"}, "emitted_light_eV": {"HSE06": 2.59, "DD-r²SCAN": 2.7, "HISS": 2.9}, "its_width_at_0_K_eV": {"DD-r²SCAN": 0.4, "HISS": 0.44}, "doubts_on_the_cross_section": "In HSE06 the capture releases over three times its relaxation energy, where one vibration gives far too little, and other routes usually take over. The coupling along the line is very weak, as it is where symmetry forbids it, so other vibrations, or a band just past the edge, may carry the capture. The coupling was taken at a minimum beyond the stretch over which the curves follow one orbital, so it may be another orbital's. An attractive centre often captures much faster through its hydrogen-like states.", "direct_multiphonon_cross_section_at_300_K_cm²": {"HSE06": "under 1e-24", "DD-r²SCAN": "under 1e-24", "HISS": "under 1e-24"}, "in_HSE06": {"coupling_eV_per_u½Å": 0.0016, "coupling_taken_at": "Al_Ga–Ca_Ga(+1)", "Sommerfeld_factor_at_300_K": 7.4}}, "hole_capture": {"reaction": "Al_Ga–Ca_Ga(0) + h⁺ → Al_Ga–Ca_Ga(+1)", "centre": "neutral", "energy_released_eV": {"HSE06": 0.06, "DD-r²SCAN": 0.34, "HISS": 0.41}, "barrier_rests_on_an_extended_curve_in": "HSE06 and DD-r²SCAN", "barrier_on_the_curves_eV": {"DD-r²SCAN": 0.02, "HISS": 0.03}, "Marcus's_barrier_eV": {"HSE06": 0.11, "DD-r²SCAN": 0.03, "HISS": 0.03}, "absorbed_light_that_frees_the_carrier_eV": {"HSE06": 0.63, "DD-r²SCAN": 0.99, "HISS": 1.16}, "doubts_on_the_cross_section": "The coupling was taken at a minimum beyond the stretch over which the curves follow one orbital, so it may be another orbital's.", "direct_multiphonon_cross_section_at_300_K_cm²": {"HSE06": 1.9e-16, "DD-r²SCAN": 7.8e-15, "HISS": 4.2e-15}, "its_range_among_the_hybrids_in_decades": 1.6, "in_HSE06": {"coupling_eV_per_u½Å": 0.034, "coupling_taken_at": "Al_Ga–Ca_Ga(+1)", "Sommerfeld_factor_at_300_K": 1.0, "coefficient_at_300_K_cm³_per_s": 1.9e-09, "cross_section_cm²": {"150 K": 4.3e-17, "450 K": 3.6e-16}, "its_activation_energy_near_300_K_eV": 0.05}}, "agreement_between_methods": {"the_level_lies": {"in the gap's lower half": "HSE06, DD-r²SCAN and HISS"}, "the_lower_barrier_on_the_curves_is": {"the hole's": "HSE06, DD-r²SCAN and HISS"}, "the_electron's_capture_is": {"inverted": "HSE06, DD-r²SCAN and HISS"}, "the_hole's_capture_is": {"not inverted": "HSE06, DD-r²SCAN and HISS"}, "range_of_λ_among_the_hybrids_as_percent_of_its_mean": 31}, "atoms_in_HSE06": {"orbital_that_takes_the_carrier": "By Löwdin's projections at x = 0.5 and one k-point, which can make like atoms differ, it has 53% on N6 (mostly p), 7% on N10 (mostly p) and 6% on N9 (mostly p), and 8% on the half of the atoms that is furthest from the defect.", "bonds_and_near_distances_that_change_most_Å_from_+1_to_0": ["Ga1–N6 1.983 → 1.898", "N6–Ga3 1.961 → 1.891", "Ga2–N6 1.959 → 1.891", "N8–Ca1 2.992 → 3.056", "N6–Ca1 2.265 → 2.204", "N8–Ga1 1.948 → 1.987"], "columns": "atom | place at x = 0, in Å from the defect's middle | move to x = 1, in Å | moments at x = 0 and 1, in μB | Bader charges likewise", "nearest_atoms": ["Al1 | 0.80 1.44 0.07 | 0.00 0.01 0.00 | 0.00 0.00 | 2.48 2.48", "Ca1 | -0.80 -1.44 -0.07 | 0.08 0.02 0.05 | 0.13 0.06 | 1.48 1.47", "N1 | -0.75 0.69 -0.60 | 0.00 0.03 -0.01 | 0.02 0.01 | -1.94 -1.95", "N2 | 0.83 3.22 -0.54 | 0.00 0.01 0.00 | 0.00 0.00 | -1.88 -1.88", "N3 | 0.80 1.38 1.98 | 0.00 0.00 0.00 | 0.00 0.00 | -1.87 -1.88", "N4 | 2.35 0.49 -0.54 | 0.00 0.00 0.00 | 0.00 0.00 | -1.87 -1.87", "N5 | -0.80 -1.39 2.16 | 0.01 0.01 0.05 | 0.01 0.00 | -1.74 -1.74", "N6 | -2.71 -2.48 -0.68 | 0.12 0.07 0.04 | 0.65 0.01 | -1.33 -1.74", "N7 | 1.12 -2.48 -0.68 | 0.03 -0.02 -0.02 | 0.66 0.67 | -1.32 -1.31", "N8 | -0.80 -1.38 -3.06 | 0.00 0.00 -0.02 | 0.03 0.01 | -1.69 -1.69", "Ga1 | -2.44 -2.32 -2.64 | 0.00 0.00 0.11 | 0.02 0.00 | 1.68 1.68", "Ga2 | -2.43 -4.25 0.12 | -0.01 0.09 -0.04 | 0.02 0.00 | 1.68 1.68", "Ga3 | -4.09 -1.33 0.12 | 0.07 -0.06 -0.04 | 0.02 0.00 | 1.68 1.69", "N9 | -4.01 -5.09 -0.57 | 0.00 -0.01 0.01 | 0.05 0.00 | -1.66 -1.69", "N10 | -5.61 -2.31 -0.57 | -0.02 0.01 0.01 | 0.06 0.00 | -1.66 -1.69"]}, "curves_in_HSE06": {"columns": "x | Q in u½Å | the cell's energy in eV above its own minimum, of Al_Ga–Ca_Ga(+1) | of Al_Ga–Ca_Ga(0). Brackets mark a point that the curve leaves out, as one charge's electrons are changing their state there or before it, and a dash one that wasn't obtained.", "points": ["-2.59 | -4.86 | 2.571 | –", "-1.88 | -3.53 | 1.391 | –", "-1.23 | -2.31 | 0.600 | –", "-0.63 | -1.17 | 0.154 | (0.652)", "0.00 | 0.00 | 0.000 | (0.425)", "0.25 | 0.47 | 0.023 | 0.256", "0.50 | 0.94 | 0.086 | 0.117", "0.75 | 1.41 | (0.166) | 0.030", "1.00 | 1.88 | (0.215) | 0.000", "1.54 | 2.90 | (0.381) | 0.146", "2.10 | 3.94 | (0.833) | 0.606", "2.66 | 5.00 | – | 1.403", "3.26 | 6.12 | – | 2.600"]}, "host_crystal": {"primitive_cell_Å": ["3.1839 0.0000 0.0000", "-1.5920 2.7574 0.0000", "0.0000 0.0000 5.1846"], "supercell_matrix": [[3, -1, 1], [-2, -3, 2], [1, -2, -2]], "nearest_image_Å": 12.6, "means_over_directions_in_r²SCAN": {"optical_permittivity": 5.43, "static_permittivity": 9.95, "mean_longitudinal_optical_phonon_meV": 91}, "masses_of_one_band_and_valley_in_HSE06": {"electron": {"density_of_states": 0.2, "harmonic_mean": 0.2}, "hole": {"density_of_states": 1.4, "harmonic_mean": 0.51}}}, "notes_on_the_results": {"notes_with_values_in_HSE06_unless_they_name_another_method": ["In HSE06 the carrier changes its orbital on the defect between the minima. The curves keep to one orbital, so barriers beyond that change are less sure.", "In r²SCAN a carrier spread over the cell on relaxing, so there are no values."]}, "run_times": ["HSE06 relaxation and search for lower electronic states in our DFT code, 3 runs (156 atoms): 28 to 33 s each on one H100.", "HSE06 in our DFT code: both charges' relaxations, the points of both curves, and the searches for lower electronic states (156 atoms): 210 s on one H100.", "HSE06 relaxation of the perfect supercell, and band edges in the primitive cell, in our DFT code (156 atoms): 19 s on one H200.", "HSE06 electron–phonon couplings with the band edges in our DFT code (156 atoms): 94 s on one H100.", "DD-r²SCAN in our DFT code: both charges' relaxations, the points of both curves, and the searches for lower electronic states (156 atoms): 283 s on one H100.", "DD-r²SCAN relaxation of the perfect supercell, and band edges in the primitive cell, in our DFT code (156 atoms): 17 s on one H200.", "HISS in our DFT code: both charges' relaxations, the points of both curves, and the searches for lower electronic states (156 atoms): 255 s on one H100.", "HISS relaxation of the perfect supercell, and band edges in the primitive cell, in our DFT code (156 atoms): 28 s on one H200.", "r²SCAN in our DFT code: both charges' relaxations, the points of both curves, and the searches for lower electronic states (156 atoms): 1,133 s on 32 vCPUs (AMD EPYC 9755).", "r²SCAN relaxation of the perfect supercell, and band edges in the primitive cell, in our DFT code (156 atoms): 12 s on one H200."]}